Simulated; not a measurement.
{"fragment": "CH3CHCH2", "formula": "C3H6", "face": "TaSi₂(10-12)", "about": "Part of a network of reactions for the thermal atomic layer deposition of TaSi2 on itself. The slab was cut from the crystal at rev-vdW-DF2's lattice (a = 4.800, c = 6.586 Å), and is 7.6 Å thick, with its lowest 52% of atoms held and Si outermost. In rev-vdW-DF2 it had the lowest surface energy of 24 endings of 6 low-index faces that aren't polar, each in its smallest cell, at chemical potentials midway between those of the film's equilibria with its two neighbouring solids. In rev-vdW-DF2's tests of this slab with Cl, CO and an adatom, a finer k-mesh than the energies' moved an energy of adsorption by up to 0.009 eV (0.6%), a wider cell (where the site was the same) by 0.01 eV (0.7%), and more held layers by 0.06 eV (3.8%), where the percentages are of those energies' mean size.", "method": "Plane-wave PAW DFT. rev-vdW-DF2 made the structures and vibrations, from starts that learned potentials proposed, and r²SCAN+rVV10, optB88-vdW and RPBE are single points on those structures. optB88-vdW is close kin to rev-vdW-DF2, so their agreement shows little, and RPBE has no dispersion, so it binds large fragments too weakly. A star marks what is adsorbed. Each fragment is alone in its cell on a clean face, where a film that grows is crowded and rough. Energies are electronic, with no zero-point energy unless they say so. The slab is Ta27Si60, with its lowest 45 atoms held, in a cell of 1.53 nm² by 25 Å, with a dipole correction. Its k-mesh is 2×2 shifted for structures and 3×3 shifted for energies, which are extrapolated from a Gaussian smearing of 0.2 eV. Each energy had a search for lower electronic states. rev-vdW-DF2's also tested for a magnet, and the other methods have spin only where it found one. Free molecules and solids were relaxed in rev-vdW-DF2 too, in cells and meshes of their own, and each method has one cutoff for them and the slab. Atoms count as bonded within 1.22 times the sum of their covalent radii plus 0.1 Å, and hollows of different stacking aren't told apart. Wavenumbers are with the slab held still, so by the reduced mass the stretch of a bond to one of its atoms is too low, by up to about half where that atom is much the lighter.", "search": "The learned potential PET-MAD relaxed 112 starts, which were made by docking it at random sites. It then tried 64 changes to the lowest. Another learned potential relaxed 144 more starts. DFT relaxed 5 of the proposed structures.", "known_errors": ["Against 9 binding energies of H, O and small molecules on Ru, Rh and Ir, derived from measurements, the mean absolute error was 0.33 eV (29% of the mean size) in rev-vdW-DF2, 0.49 (43%) in r²SCAN+rVV10, 0.33 (29%) in optB88-vdW and 0.29 (25%) in RPBE. In rev-vdW-DF2, all of them were too strong. RPBE's error is mostly that of NH₃ and two alkanes, which it binds too weakly or not at all. In rev-vdW-DF2, 7 differences between them of over 0.2 eV (0.61 on average) were 25% off, and 100% had the right sign. So rev-vdW-DF2 missed our pass mark (0.2 eV and 25%, with differences under 50% off and 85% right in sign). Trends between faces are barely tested. No measured case had a halogen, a precursor or a large ligand, or was on Mo or a compound.", "A random 75 early fragments were searched again, about three times as hard and from another seed. In rev-vdW-DF2 that found a state over 0.1 eV lower (3% of a mean formation energy) in 6 of them, by at most 0.8 eV. The larger ones among them had had about 50 to 65 starts on PET-MAD, where later ones have 112."], "adsorption_energy_eV": {"reaction": "CH3CHCH2(g) → CH3CHCH2*", "rev-vdW-DF2": -1.02, "r²SCAN+rVV10": -1.23, "optB88-vdW": -0.99, "RPBE": -0.15, "range": "1.08 eV, 127% of their mean size (0.24 eV without RPBE)", "signs": "agree"}, "formation_energy_eV": {"reaction": "3 CH4(g) → CH3CHCH2* + 3 H2(g)", "rev-vdW-DF2": 1.81, "r²SCAN+rVV10": 1.94, "optB88-vdW": 1.81, "RPBE": 2.88, "range": "1.07 eV, 51% of their mean size (0.13 eV without RPBE)", "signs": "agree"}, "desorption": {"about": "Whole, by detailed balance with an ideal gas, assuming that every collision sticks with no barrier, on 15 sites a nm². It may react sooner. The adsorbate's atoms vibrate harmonically on a rigid slab, with imaginary modes and those under 50 cm⁻¹ raised to that, which understates the entropy of what is loosely bound.", "°C": [200, 300, 400], "rev-vdW-DF2_zero_point_change_on_adsorbing_eV": 0.03, "free_energy_of_adsorption_at_10_Pa_eV": {"rev-vdW-DF2": [0.33, 0.61, 0.88], "r²SCAN+rVV10": [0.12, 0.4, 0.68], "optB88-vdW": [0.36, 0.64, 0.92]}, "log10_rate_constant_per_s": {"rev-vdW-DF2": [7.6, 9.4, 10.6], "r²SCAN+rVV10": [5.4, 7.6, 9.1], "optB88-vdW": [7.9, 9.7, 10.9], "range": [2.5, 2.1, 1.8]}, "unbound_at_this_structure_or_too_weakly_bound_for_a_rate_in": ["RPBE"]}, "in_rev-vdW-DF2": {"bonded": "C to 1 Si (×2); H to 1 Ta", "bonds_to_the_slab_Å": {"C1–Si(s)": [1.95], "C4–Si(s)": [1.95], "H5–Ta(s)": [2.2]}, "own_bonds_Å": {"C1–H2": 1.11, "C1–H3": 1.1, "C1–C4": 1.54, "C4–H5": 1.15, "C4–C6": 1.53, "C6–H7": 1.1, "C6–H8": 1.1, "C6–H9": 1.1}, "bader_charge_e": -1.21, "bader_charges_e": {"C1": -0.59, "H2": 0.02, "H3": 0.01, "C4": -0.61, "H5": -0.08, "C6": 0.03, "H7": 0.01, "H8": 0.0, "H9": 0.01}, "work_function_eV": {"clean": 4.94, "with_it": 4.56}, "d_band_centre_of_the_bonded_atoms_when_clean_eV": 0.61, "largest_move_of_a_slab_atom_Å": 0.11, "wavenumbers_cm-1": "84 149 185 230 267 328 451 569 696 847 967 982 1002 1050 1126 1173 1327 1348 1384 1428 1434 2448 2913 2919 2977 2987 2998", "poses_and_their_eV_above_it_on_the_structures_mesh": [["C to 1 Si (×2); H to 1 Ta", 0.0], ["C to 1 Si and 1 Ta; H to 1 Ta; C to 1 Si", 0.02], ["C to 1 Si and 1 Ta; H to 1 Ta; C to 1 Si", 0.07]], "structure_Å": "C1 0.00 0.00 1.56; H2 -0.25 -0.69 2.39; H3 0.79 0.68 1.91; C4 -1.27 0.77 1.12; H5 -2.03 -0.03 0.83; C6 -1.97 1.51 2.27; H7 -1.32 2.30 2.66; H8 -2.91 1.97 1.94; H9 -2.21 0.81 3.09; Si(s) 0.51 -1.08 0.03; Si(s) -0.86 1.93 -0.39; Ta(s) -1.78 -0.62 -1.28"}, "run_times": ["a search for a fragment's poses with the learned potential PET-MAD (96 atoms): 400 s on 16 vCPUs (AMD EPYC).", "relaxations with a learned potential, and not DFT (96 atoms): 20 s on one shared H100.", "rev-vdW-DF2 relaxation of a slab, 6 runs (87 to 96 atoms): 36 to 643 s each on 16 vCPUs (AMD EPYC, Intel Xeon).", "rev-vdW-DF2 single point on a slab, with a search for lower electronic states, 4 runs (87 to 96 atoms): 24 to 343 s each on 16 vCPUs (AMD EPYC).", "r²SCAN+rVV10 single point on a slab, with a search for lower electronic states, 2 runs (87 to 96 atoms): 135 to 199 s each on 16 vCPUs (AMD EPYC).", "optB88-vdW single point on a slab, with a search for lower electronic states, 2 runs (87 to 96 atoms): 43 to 331 s each on 16 vCPUs (AMD EPYC, Intel Xeon).", "RPBE single point on a slab, with a search for lower electronic states, 2 runs (87 to 96 atoms): 48 to 248 s each on 16 vCPUs (AMD EPYC, Intel Xeon).", "rev-vdW-DF2 force constants of an adsorbate by finite differences in the DFT code, 2 runs (96 atoms): 501 to 661 s each on 16 vCPUs (AMD EPYC)."]}